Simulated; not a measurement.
{"formula": "BaZnO2", "space_group": "P3_121", "property": "band gap under pressure", "method": {"name": "r²SCAN, from cells of slightly less and more volume with the shape and atoms relaxed, at 0 K", "program": "dft", "known_error": "In our tests of r²SCAN on nine mostly stiff crystals without moments, the gap's dE/d ln V was on average 1.0 eV from the measured one and its dE/dP 7 meV per GPa, though a soft crystal's error per GPa can be many times that."}, "notes": ["The remaining notes are on the crystal's structure and ground state.", "The gap in r²SCAN is typically 20 to 30% too narrow, by our tests."], "values": {"gap_slope_with_pressure_meV_per_GPa": 40.0, "gap_slope_with_log_volume_eV": -3.72, "least_direct_gap_slope_with_log_volume_eV": -3.69, "hydrostatic_bulk_modulus_GPa": 93.0}, "structure": {"cell": {"a": 5.881, "c": 6.729}, "sites": [["Ba", "3a", 0.346, 0, "1/3"], ["Zn", "3b", 0.4162, 0, "5/6"], ["O", "6c", 0.1272, 0.7036, 0.9593]], "relaxed_in": "r²SCAN", "starting_structure": "a measured one from the Crystallography Open Database"}, "ground_state": {"method": "r²SCAN", "program": "dft", "energy_above_hull_meV_per_atom": 0, "band_gap_eV": 2.85, "magnetic_order": "none"}, "notes_on_the_results": {"notes": ["With 2% less and more volume (steps of 0.02 in ln V), and the shape and atoms relaxed, the pressure changes by +1.94 and −1.78 GPa, which is a bulk modulus of 93.0 GPa. Each 1% of volume changes a by 0.32% and c by 0.37%.", "The r²SCAN gap changes by +74 meV when squeezed and by −75 meV when stretched, so dE/d ln V is −3.72 eV and dE/dP is 40.0 meV per GPa.", "The least direct gap changes by +74 meV when squeezed and by −74 meV when stretched, so its dE/d ln V is −3.69 eV and its dE/dP is 39.6 meV per GPa."]}, "run_times": {"this_property": ["r²SCAN relaxation in a fixed cell, 5 runs (12 atoms, 243 k-points): from 5 s (1 step) to 31 s (5 steps) on 16 vCPUs (AMD EPYC), summing to 82 s.", "r²SCAN single point with band energies, 3 runs (12 atoms, 4×4×4 k-mesh, bands at 51 k-points): 28 to 29 s each on 4 vCPUs (Intel Xeon), summing to 85 s.", "Together these used 28 vCPU-minutes."]}}